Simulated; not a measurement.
{"formula": "C18H10BrFNNiS10", "space_group": "P1", "property": "relaxed structure and formation energy", "method": {"name": "r²SCAN+rVV10", "program": "dft", "known_error": "On molecular and organic crystals with hydrogen in our tests, none with a Hubbard U, it put 14 formation energies 0.1 eV per atom below their measured enthalpies, and made volumes 5% too small, on average. Its competing phases and elements may have used any of our builds. Put on one zero, their energies agreed within 0.13 meV per atom in nine of ten, but about one magnetic run in fifty ended in another state."}, "notes": ["The hull is built from a list of measured and predicted phases of these elements, in the same method. Most of those were relaxed by a learned potential and then loosely by DFT, which in a few left the potential's cell as it was.", "In our tests the cohesive energies of 22 transition metals missed by 0.4 eV per atom on average, and a compound carries its elements' errors in proportion.", "The formation energy leaves out zero-point energy, which matters with so much hydrogen.", "The cohesive energy is relative to free atoms, and not to free molecules.", "An organic compound can lie far above the hull and still keep, since its bonds change only over high barriers.", "The groups are judged by their atoms' distances, and leave out bonds to metals.", "A label such as H1 counts that element's sites, in the structure's order.", "Our list of phases has no other structure of this formula, so none was compared.", "Its gap is called direct or indirect in the zone of the magnetic cell, which is twice as large as the crystal's primitive cell and folds its bands.", "r²SCAN+rVV10 can choose the wrong magnetic order, or give one to a crystal that really has none."], "caution": "Some of these results are doubtful; see the notes after them.", "values": {"formation_energy_eV_per_atom": 0.027, "energy_above_hull_meV_per_atom": 264, "cohesive_energy_eV_per_atom": 4.85, "band_gap_eV": 0.39, "gap_is_direct": false, "least_direct_gap_eV": 0.41, "density_g_per_cm3": 1.99, "volume_Å3_per_atom": 14.25, "magnetic_order": "antiferromagnetic", "kind_of_order_is_decided_in_this_method": true, "net_moment_μB_per_formula_unit": 0.0, "covalent_groups_of_non_metals_per_formula_unit": {"C12H10BrFN": 1, "C3S5": 2}, "dimensions_of_bonding": 0, "is_polar": true, "nearest_neighbours_Å": {"H–C": 1.08, "N–C": 1.34, "C–F": 1.35, "C–C": 1.37, "C–S": 1.65, "C–Br": 1.89, "Ni–S": 2.14}, "neighbours": {"N": "3 C (1 at 1.34, 1 at 1.35 and 1 at 1.49 Å)", "H1, H2, H3, H4, H5, H6, H7, H8, H9 and H10": "1 C at 1.08 to 1.09 Å", "Ni": "4 S (1 at 2.14, 1 at 2.15 and 2 at 2.16 Å) [NiS₄ square]", "C1": "2 C at 1.39 Å (122° apart) and 1 Br at 1.89 Å", "C2": "3 C (2 at 1.39 and 1 at 1.50 Å)", "C3": "2 H at 1.09 Å (108° apart), 1 N at 1.49 Å and 1 C at 1.50 Å (N–C–C 111°)", "C4, C6, C7, C14, C16 and C18": "1 H at 1.08 Å and 2 C at 1.37 to 1.39 Å (C–C–C 117 to 122°)", "C5 and C15": "1 H at 1.08 Å, 1 N at 1.34 to 1.35 Å and 1 C at 1.37 to 1.38 Å (N–C–C 120°)", "C8, C10, C11 and C13": "1 C at 1.38 Å and 2 S at 1.71 to 1.74 Å", "C9 and C12": "3 S at 1.65 to 1.73 Å", "C17": "1 F at 1.35 Å and 2 C at 1.38 and 1.39 Å", "S1, S5, S6 and S10": "2 C at 1.73 to 1.74 Å (97 to 98° apart)", "S2, S3, S8 and S9": "1 C at 1.71 to 1.72 Å and 1 Ni at 2.14 to 2.16 Å (C–S–Ni 103°)", "S4 and S7": "1 C at 1.65 Å", "Br": "1 C at 1.89 Å", "F": "1 C at 1.35 Å"}, "lowest_mixture_of_other_formulas": [{"formula": "C", "share_of_atoms": 0.397}, {"formula": "S", "share_of_atoms": 0.196}, {"formula": "CH4", "space_group": "I-43m", "share_of_atoms": 0.156, "formation_energy_eV_per_atom": -0.258, "structure_is_from": "the Materials Project"}, {"formula": "NH4Br", "space_group": "P-43m", "share_of_atoms": 0.107, "formation_energy_eV_per_atom": -0.6, "structure_is_from": "the Materials Project"}, {"formula": "NH4(HF)3F", "space_group": "R3c", "share_of_atoms": 0.071, "formation_energy_eV_per_atom": -1.365, "structure_is_from": "the Materials Project"}, {"formula": "NiS2", "space_group": "Pa-3", "share_of_atoms": 0.062, "formation_energy_eV_per_atom": -0.46, "structure_is_from": "the Materials Project"}, {"formula": "NiBr2", "space_group": "R-3m", "share_of_atoms": 0.009, "formation_energy_eV_per_atom": -0.695, "structure_is_from": "the Materials Project"}], "energy_above_that_mixture_meV_per_atom": 264}, "measured": ["Measured at an unlisted temperature: a = 6.295 Å, b = 9.716 Å, c = 11.482 Å, α = 65.95°, β = 77.59° and γ = 88.50° (Zhang et al., Acta Crystallographica E, 2010; COD 2227637). The relaxed volume is 4.2% smaller. In the measured cell, the relaxed fractional coordinates put every atom but H within 0.11 Å of its measured place, and every H within 0.27 Å. A measured place of H is often rough, above all where it was found with X-rays, which hardly see H and put it too near the atom that it is bonded to. One C atom's nearest C in the measured crystal lies at 1.34 Å, and in the relaxed one those two lie 1.38 Å apart. Either the calculation or the measurement may be at fault, since published coordinates are often much less sure than the cell.", "Measured: volume 14.88 Å³/atom (296 K, diffraction)."], "structure": {"cell": {"a": 6.177, "b": 9.466, "c": 11.38, "alpha": 67.42, "beta": 77.56, "gamma": 88.72}, "sites": [["N", "1a", 0.0084, 0.0028, -0.0052], ["H", "1a", 0.2346, 0.9771, 0.8394], ["H", "1a", 0.2278, 0.1138, 0.1907], ["H", "1a", 0.3053, 0.1228, 0.9651], ["H", "1a", 0.3612, 0.4818, 0.5254], ["H", "1a", 0.3959, 0.2204, 0.6857], ["H", "1a", 0.6025, 0.8665, 0.2638], ["H", "1a", 0.6501, 0.4127, 0.6562], ["H", "1a", 0.7078, 0.8808, 0.0354], ["H", "1a", 0.8666, 0.9864, 0.3441], ["H", "1a", 0.9528, 0.9291, 0.8526], ["Ni", "1a", 0.4992, 0.9958, 0.5487], ["C", "1a", 0.0047, 0.4613, 0.5813], ["C", "1a", 0.0467, 0.1707, 0.7629], ["C", "1a", 0.0654, 0.0121, 0.8582], ["C", "1a", 0.1064, 0.0622, 0.1609], ["C", "1a", 0.1532, 0.068, 0.0354], ["C", "1a", 0.2152, 0.4103, 0.5899], ["C", "1a", 0.2334, 0.2646, 0.6807], ["C", "1a", 0.3338, 0.2682, 0.349], ["C", "1a", 0.3717, 0.5536, 0.1861], ["C", "1a", 0.4562, 0.6714, 0.7561], ["C", "1a", 0.5351, 0.3256, 0.3508], ["C", "1a", 0.609, 0.4514, 0.9345], ["C", "1a", 0.6563, 0.7303, 0.7582], ["C", "1a", 0.76, 0.9236, 0.2014], ["C", "1a", 0.8153, 0.9311, 0.0749], ["C", "1a", 0.814, 0.3726, 0.6625], ["C", "1a", 0.8408, 0.2291, 0.7514], ["C", "1a", 0.9069, 0.99, 0.2453], ["S", "1a", 0.1823, 0.3971, 0.248], ["S", "1a", 0.244, 0.0806, 0.4426], ["S", "1a", 0.3025, 0.7801, 0.6487], ["S", "1a", 0.3281, 0.7215, 0.0776], ["S", "1a", 0.376, 0.4849, 0.8679], ["S", "1a", 0.6061, 0.5174, 0.2508], ["S", "1a", 0.6476, 0.2872, 0.0484], ["S", "1a", 0.6973, 0.2112, 0.4495], ["S", "1a", 0.7512, 0.9147, 0.6576], ["S", "1a", 0.801, 0.6075, 0.8672], ["Br", "1a", 0.9727, 0.6531, 0.4513], ["F", "1a", 0.6573, 0.1393, 0.8296]], "relaxed_in": "r²SCAN+rVV10", "before_relaxation": {"source": "a measured one from the Crystallography Open Database", "space_group": "P1", "cell": {"a": 6.295, "b": 9.716, "c": 11.482, "alpha": 65.95, "beta": 77.59, "gamma": 88.5}, "sites": [["N", "1a", 0, 0, 0], ["H", "1a", 0.193, 0.9749, 0.846], ["H", "1a", 0.1989, 0.1054, 0.185], ["H", "1a", 0.2684, 0.1149, 0.9776], ["H", "1a", 0.3314, 0.4605, 0.5409], ["H", "1a", 0.3577, 0.2237, 0.6905], ["H", "1a", 0.6322, 0.8761, 0.2649], ["H", "1a", 0.6806, 0.4032, 0.656], ["H", "1a", 0.717, 0.8811, 0.0567], ["H", "1a", 0.874, 0.9877, 0.3287], ["H", "1a", 0.9445, 0.9418, 0.8587], ["Ni", "1a", 0.5009, 0.9993, 0.5478], ["C", "1a", 0.0036, 0.4545, 0.5834], ["C", "1a", 0.0382, 0.1661, 0.7668], ["C", "1a", 0.0486, 0.0088, 0.8652], ["C", "1a", 0.0987, 0.0612, 0.1595], ["C", "1a", 0.14, 0.0654, 0.0368], ["C", "1a", 0.2059, 0.4006, 0.5944], ["C", "1a", 0.2203, 0.2595, 0.6841], ["C", "1a", 0.3397, 0.2729, 0.3482], ["C", "1a", 0.3799, 0.555, 0.1857], ["C", "1a", 0.4633, 0.6776, 0.7529], ["C", "1a", 0.5376, 0.3262, 0.3497], ["C", "1a", 0.6096, 0.4544, 0.9311], ["C", "1a", 0.6544, 0.7331, 0.7539], ["C", "1a", 0.7628, 0.9239, 0.2073], ["C", "1a", 0.8126, 0.928, 0.083], ["C", "1a", 0.8173, 0.3665, 0.6629], ["C", "1a", 0.8367, 0.2253, 0.7515], ["C", "1a", 0.9065, 0.9903, 0.2449], ["S", "1a", 0.1905, 0.4018, 0.248], ["S", "1a", 0.2466, 0.0872, 0.4432], ["S", "1a", 0.3031, 0.7883, 0.6506], ["S", "1a", 0.3404, 0.7212, 0.0755], ["S", "1a", 0.3783, 0.4923, 0.8656], ["S", "1a", 0.6085, 0.5153, 0.2493], ["S", "1a", 0.6435, 0.2918, 0.0449], ["S", "1a", 0.6977, 0.2118, 0.4482], ["S", "1a", 0.7531, 0.9132, 0.6535], ["S", "1a", 0.7991, 0.6062, 0.862], ["Br", "1a", 0.9778, 0.6463, 0.4557], ["F", "1a", 0.6547, 0.1377, 0.8301]]}}, "notes_on_the_results": {"notes": ["DFT reaches this structure both by itself and after a learned potential has taken the relaxation's first steps. No distortion of lower symmetry was looked for, except any that an order of spins or orbitals brings, so the crystal may be unstable against one.", "The strongest bonds, judged by their lengths, form separate C₁₂H₁₀NBrF and NiC₆S₁₀ groups, and the shortest contact between those is H–H at 2.31 Å. That joins two of one kind of part, and not parts of different kinds. Between atoms other than H it is C–Br at 3.23 Å.", "The formation energy is relative to N₂ molecules, H₂ molecules, ferromagnetic fcc Ni, graphite, orthorhombic S₈, solid Br₂ and F₂ molecules.", "In r²SCAN+rVV10, a gap as narrow as this crystal's is often half the real one, or less."]}, "run_times": {"relaxation_and_ground_state": ["The learned potential PET-OMat, first guess at the structure, which DFT may not use (42 atoms): 71 s on 4 vCPUs (AMD EPYC).", "r²SCAN+rVV10 single point, 17 runs: from 14 s (42 atoms, 24 k-points, light settings) to 3.8 min (42 atoms, 96 k-points, spin-polarised) on 16 vCPUs, summing to 17 min.", "r²SCAN+rVV10 relaxation, 8 runs (spin-polarised): from 75 s (42 atoms, 16 k-points, 8 steps) to 8.2 min (42 atoms, 45 k-points, 14 steps) on 16 vCPUs, summing to 24 min.", "r²SCAN+rVV10 single point with band energies, 2 runs (84 atoms, 36 k-points, spin-polarised): 4.4 min (bands at 45 k-points) and 5.2 min (bands at 81 k-points) on 16 vCPUs (Intel Xeon).", "Together these used 13 vCPU-hours."]}}